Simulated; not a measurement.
{"formula": "YTiNbO6", "space_group": "P-31c", "property": "relaxed structure and formation energy", "method": {"name": "r²SCAN", "program": "dft", "known_error": "On oxides and halides in our tests, it missed measured formation enthalpies by 0.07 eV per atom and volumes by 1% on average. Its competing phases and elements may have used any of our builds. Put on one zero, their energies agreed within 0.13 meV per atom in nine of ten, but about one magnetic run in fifty ended in another state."}, "notes": ["A learned potential took the relaxation's first steps, and DFT finished it. No distortion of lower symmetry was looked for, except any that an order of spins or orbitals brings, so the crystal may be unstable against one.", "The hull is built from a list of measured and predicted phases of these elements, in the same method. Most of those were relaxed by a learned potential and then loosely by DFT, which in a few left the potential's cell as it was.", "In our tests the cohesive energies of 22 transition metals missed by 0.4 eV per atom on average, and a compound carries its elements' errors in proportion.", "The formation energy is relative to hcp Y (ferromagnetic in r²SCAN, unlike the real metal; the moments lower that metal by about 40 meV per Y atom), ω-Ti (lower in r²SCAN than its usual form), bcc Nb and O₂ molecules.", "In a wide-gap oxide of Ti, V, Nb, Ta, Mo or W, the gap in r²SCAN is typically 0 to 15% below the measured edge of absorption, by our tests."], "structure": {"cell": {"a": 5.166, "c": 9.671}, "sites": [["Y", "2b", 0, 0, 0], ["Ti", "2c", "1/3", "2/3", 0.25], ["Nb", "2d", "2/3", "1/3", 0.25], ["O", "12i", 0.0036, 0.3622, 0.1395]], "relaxed_in": "r²SCAN", "before_relaxation": {"source": "a calculated one from the Alexandria database", "space_group": "P-31c", "cell": {"a": 5.218, "c": 9.799}, "sites": [["Y", "2b", 0, 0, 0], ["Ti", "2c", "1/3", "2/3", 0.25], ["Nb", "2d", "2/3", "1/3", 0.25], ["O", "12i", 0.0053, 0.3615, 0.1394]]}}, "values": {"formation_energy_eV_per_atom": -3.369, "energy_above_hull_meV_per_atom": 48, "cohesive_energy_eV_per_atom": 6.96, "band_gap_eV": 3.77, "gap_is_direct": false, "least_direct_gap_eV": 3.78, "density_g_per_cm3": 4.84, "volume_Å3_per_atom": 12.42, "magnetic_order": "none", "dimensions_of_bonding": 3, "is_polar": false, "nearest_neighbours_Å": {"Ti–O": 1.96, "Nb–O": 1.98, "Y–O": 2.3}, "neighbours": {"Y": "6 O at 2.30 Å [YO₆ octahedron]", "Ti": "6 O at 1.96 Å [TiO₆ octahedron, angles 82 to 93°]", "Nb": "6 O at 1.98 Å [NbO₆ octahedron, angles 81 to 94°]", "O": "1 Ti at 1.96 Å, 1 Nb at 1.98 Å (Ti–O–Nb 98°) and 1 Y at 2.30 Å"}, "shortest_distances_of_other_pairs_Å": {"Ti–Nb": 2.98, "Y–Ti": 3.84, "Y–Nb": 3.84}, "lowest_mixture_of_other_formulas": [{"formula": "YNbO4", "space_group": "C2/c", "share_of_atoms": 0.667, "formation_energy_eV_per_atom": -3.463, "structure_is_from": "the Materials Project"}, {"formula": "TiO2", "space_group": "I4_1/amd", "share_of_atoms": 0.333, "formation_energy_eV_per_atom": -3.326, "structure_is_from": "the Materials Project"}], "energy_above_that_mixture_meV_per_atom": 48}, "notes_on_the_results": {"notes": ["Through its 6 O, Y shares corners with 6 Ti and 6 Nb. Through its 6 O, Ti shares edges with 3 Nb, and corners with 6 Y. Through its 6 O, Nb shares edges with 3 Ti, and corners with 6 Y.", "Another structure of this formula, one from the Materials Project in space group P2_1/c, lies 41 meV per atom below the crystal. That structure has a formation energy of −3.410 eV per atom and 11.7 Å³ per atom, and is listed with 36 atoms in its primitive cell. On its own mesh of k-points, that structure's gap is 3.8 eV in r²SCAN.", "The TiO₂ in the mixture lies 14 meV per atom below its usual form, which is in space group P4_2/mnm (COD 9001681).", "No moments survive from a start with parallel spins.", "The band gap is indirect, from a point near k = (0.38, 0, 0) to M. At their nearest, the two edges' k-points lie 0.18 Å⁻¹ apart. The least direct gap lies at M. Here k is in the reciprocal axes of the conventional cell."]}, "run_times": {"relaxation_and_ground_state": ["The learned potential PET-MAD, first guess at the structure, which DFT may not use (18 atoms): 16 s on 4 vCPUs (AMD EPYC).", "r²SCAN single point, 2 runs (18 atoms): 10 s (48 k-points, spin-polarised) and 15 s (196 k-points) on 4 vCPUs (AMD EPYC).", "r²SCAN relaxation (18 atoms, 48 k-points, 5 steps): 15 s on 4 vCPUs (AMD EPYC).", "r²SCAN single point with band energies (18 atoms, 48 k-points, bands at 52 k-points): 8 s on 16 vCPUs (AMD EPYC).", "r²SCAN single point with band energies (18 atoms, 48 k-points, bands at 30 k-points): 14 s on 4 vCPUs (AMD EPYC).", "Together these used 6.8 vCPU-minutes."]}}